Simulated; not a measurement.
{"formula": "CsTlAgI3", "space_group": "P2_1/m", "property": "orbital make-up of the electronic states", "method": {"name": "r²SCAN+rVV10, with Löwdin's projections of the states", "program": "our DFT code", "known_error": "In our tests on 61 crystals, our DFT code and VASP agreed within 0.05 eV on a centre and 1 point on a share nine times in ten, but another choice of orbitals often changes a share by 10 to 60% of itself, and typically moves a centre by 0.1 eV, or by 0.3 for an early metal's d and 0.7 for a metal's p."}, "notes": ["Our DFT code projects the states on free atoms' orbitals, made orthogonal by Löwdin's method, and our own script averages over energy, so counts and shares are approximate.", "A shell's centre is the mean energy of the middle 80% of its filled states, over all its element's atoms, and its marks are the means around their 10% and 90% points. Its count includes its share of the bonds, so a formally empty shell has one too.", "Energies are from the valence-band top, and states are counted down to −12 eV, or −17 for Cs 5p, Tl 6s, Tl 6p and I 5p. A shell may have gaps between its marks, so its centre is a mean and needn't be a level. Weight in a distant band can pull a mark far out, and the centre too.", "The shares of the highest filled and the lowest empty state are means over any states that are degenerate with them. Those within 0.3 eV can differ, since a flatter band nearby can outweigh that state.", "The empty d shell of Cs isn't projected on, so the other atoms' shares take in part of that weight.", "These states are calculated without spin–orbit coupling, which would split Cs 5p, I 5p and Tl 6p.", "The remaining notes are on the crystal's structure and ground state.", "r²SCAN+rVV10 puts Cu's and Ag's filled d levels too high, so such a compound's gap is typically 1 to 2 eV too narrow, and can close.", "With spin–orbit coupling a gap in r²SCAN+rVV10 is usually too narrow, so it needn't be nearer the real one than the gap without."], "caution": "Some of these results are doubtful; see the notes after them.", "values": {"filled_shells": {"Cs 5p": {"electrons_per_atom": 6.0, "centre_eV": -7.84, "lower_mark_eV": -8.0, "upper_mark_eV": -7.8}, "Tl 6s": {"electrons_per_atom": 2.0, "centre_eV": -3.92, "lower_mark_eV": -4.9, "upper_mark_eV": -0.3}, "Tl 6p": {"electrons_per_atom": 1.0, "centre_eV": null, "lower_mark_eV": null, "upper_mark_eV": -1.2}, "Ag 4d": {"electrons_per_atom": 9.9, "centre_eV": -3.19, "lower_mark_eV": -4.0, "upper_mark_eV": -1.4}, "I 5p": {"electrons_per_atom": 5.5, "centre_eV": -1.65, "lower_mark_eV": -3.8, "upper_mark_eV": -0.6}}, "shares_within_0.3_eV_of_the_valence_band_top_percent": {"I 5p": 73, "Tl 6s": 21, "Ag 4d": 3, "Tl 6p": 1, "the rest": 2}, "shares_within_0.3_eV_of_the_conduction_band_bottom_percent": {"I 5p": 24, "Tl 6p": 4, "Tl 6s": 1, "the rest": 72}, "shares_of_the_highest_filled_state_percent": {"I 5p": 73, "Tl 6s": 20, "Ag 4d": 5, "Tl 6p": 1, "the rest": 2}, "shares_of_the_lowest_empty_state_percent": {"I 5p": 22, "Tl 6s": 2, "the rest": 75}}, "structure": {"cell": {"a": 10.588, "b": 4.747, "c": 10.659, "beta": 106.8}, "sites": [["Cs", "2e", 0.2004, 0.25, 0.2427], ["Tl", "2e", 0.6557, 0.25, 0.1228], ["Ag", "2e", 0.0745, 0.25, 0.5927], ["I", "2e", 0.0964, 0.25, 0.8642], ["I", "2e", 0.534, 0.25, 0.7871], ["I", "2e", 0.7942, 0.25, 0.4662]], "relaxed_in": "r²SCAN+rVV10", "starting_structure": "a calculated one from the Alexandria database"}, "ground_state": {"method": "r²SCAN+rVV10", "program": "our DFT code", "energy_above_hull_meV_per_atom": 36, "magnetic_order": "none"}, "notes_on_the_results": {"notes": ["Part of Tl 6p lies far down, among the s bands, which pull its lower mark down to −11.7 eV, and can pull its centre too, which comes out at −3.41 eV, so neither is given as a value.", "The highest energy at which Cs 5p holds most of the states is −7.74 eV, and the next band begins 2.80 eV above that.", "The rest of the states lies in shells that aren't named, such as most elements' outer s, or in no orbital, as between the atoms. At the conduction-band bottom it is so large that the named shells are a poor description. Most metals' empty p shells aren't projected on, so their neighbours' counts and shares take in part of that weight.", "The remaining notes are on the crystal's structure and ground state.", "The crystal's relaxation moved far from the starting structure."]}, "run_times": {"this_property": ["Our DFT code, r²SCAN+rVV10 single point with density of states (12 atoms, 54 k-points, 432-point k-mesh for the density of states): 99 s on 16 vCPUs (Intel Xeon)."]}}